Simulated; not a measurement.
{"formula": "Sb2TeS2", "space_group": "R-3m", "property": "Seebeck coefficient against doping and temperature", "of": {"carriers": "holes"}, "method": {"name": "Boltzmann equation at a constant relaxation time, on HSE06's bands with spin–orbit coupling, as our own script fitted them to its levels and r²SCAN's", "program": "The DFT code and BoltzTraP2 26.3.1", "known_error": "In our tests on 16 doped crystals with gaps under 1 eV in r²SCAN, it missed 66 measured coefficients by 20 μV/K in the median, and nine in ten by under 70. Our checks add no k-points between the lines that a note describes, so a value can occasionally be off by several times what they show, above all where many bands cross near an edge, as in a supercell."}, "notes": ["Each mass is that of one parabolic band with as many holes and the same conductivity or Seebeck coefficient. Those are of the holes alone, and count the undoped crystal's own among them.", "The values without an axis are for grains of all orientations side by side.", "While one sign of carrier conducts, the coefficient depends on how the relaxation time changes with energy, and not on its length. The second set of values has scattering in proportion to the density of states, which in doped crystals missed measurements by more, nearly always falling short, and sometimes had the wrong sign.", "Doping only moves the Fermi level in the static crystal's bands, which is crude at 10²¹ per cm³. Phonon drag and polarons are left out, and whether the crystal can be so doped or so heated isn't calculated.", "The remaining notes are on the crystal's structure and ground state.", "Without spin–orbit coupling, a narrow gap in r²SCAN+rVV10 of a compound of Sb, Te, Hg or Tl can be too wide as well as too narrow.", "With spin–orbit coupling a gap in r²SCAN+rVV10 is usually too narrow, so it needn't be nearer the real one than the gap without."], "caution": "Some of these results are doubtful; see the notes after them.", "values": {"net_doping_per_cm3": [1e+18, 1e+19, 1e+20, 1e+21], "seebeck_coefficient_microvolt_per_K": {"300 K": [598, 402, 219, 87], "600 K": [714, 516, 322, 148], "900 K": [513, 572, 379, 193]}, "seebeck_coefficient_with_scattering_by_density_of_states_microvolt_per_K": {"300 K": [511, 315, 134, 28], "600 K": [626, 428, 236, 85], "900 K": [66, 487, 304, 133]}, "seebeck_coefficient_by_axis_microvolt_per_K": {"a": {"300 K": [604, 408, 225, 93], "600 K": [722, 524, 329, 154], "900 K": [454, 577, 385, 198]}, "c": {"300 K": [589, 392, 208, 75], "600 K": [699, 501, 307, 134], "900 K": [663, 560, 365, 181]}}, "conductivity_over_relaxation_time_1e18_per_ohm_m_s": {"300 K": [0.054, 0.54, 5.1, 39], "600 K": [0.04, 0.4, 3.9, 33], "900 K": [0.043, 0.33, 3.2, 29]}, "conductivity_over_relaxation_time_by_axis_1e18_per_ohm_m_s": {"a": {"300 K": [0.051, 0.5, 4.9, 39], "600 K": [0.04, 0.4, 3.9, 34], "900 K": [0.046, 0.34, 3.3, 31]}, "c": {"300 K": [0.061, 0.6, 5.7, 37], "600 K": [0.041, 0.41, 3.9, 31], "900 K": [0.036, 0.31, 3.0, 26]}}, "undoped_seebeck_coefficient_microvolt_per_K": {"600 K": -366, "900 K": -225}, "undoped_seebeck_coefficient_with_scattering_by_density_of_states_microvolt_per_K": {"600 K": -769, "900 K": -512}, "undoped_seebeck_coefficient_by_axis_microvolt_per_K": {"a": {"600 K": -504, "900 K": -314}, "c": {"600 K": 326, "900 K": 218}}, "undoped_conductivity_over_relaxation_time_1e18_per_ohm_m_s": {"600 K": 0.00057, "900 K": 0.033}, "undoped_conductivity_over_relaxation_time_by_axis_1e18_per_ohm_m_s": {"a": {"600 K": 0.00071, "900 K": 0.041}, "c": {"600 K": 0.00028, "900 K": 0.017}}, "undoped_carriers_of_each_sign_per_cm3": {"600 K": 4300000000000000.0, "900 K": 3.3e+17}, "fermi_level_below_the_valence_band_top_eV": {"300 K": [-0.11, -0.05, 0.02, 0.12], "600 K": [-0.29, -0.17, -0.05, 0.1], "900 K": [-0.5, -0.33, -0.15, 0.06]}, "conductivity_mass_in_electron_masses": {"300 K": [0.52, 0.53, 0.55, 0.73], "600 K": [0.7, 0.7, 0.72, 0.85], "900 K": [0.86, 0.86, 0.87, 0.96]}, "seebeck_mass_in_electron_masses": {"300 K": [2.3, 2.3, 2.4, 3.0], "600 K": [2.8, 2.8, 2.8, 3.0], "900 K": [2.9, 2.9, 2.9, 3.0]}, "highest_power_factor_over_relaxation_time_1e10_W_per_m_K2_s": {"300 K": 32, "600 K": 72, "900 K": 110}, "doping_at_that_power_factor_per_cm3": {"300 K": 5e+20, "600 K": 9e+20, "900 K": 1e+21}, "seebeck_coefficient_at_that_power_factor_microvolt_per_K": {"300 K": 123, "600 K": 158, "900 K": 193}, "gap_of_these_bands_eV": 1.08}, "structure": {"cell": {"a": 4.026, "c": 28.829}, "sites": [["Sb", "6c", 0, 0, 0.4063], ["Te", "3a", 0, 0, 0], ["S", "6c", 0, 0, 0.2137]], "relaxed_in": "r²SCAN+rVV10", "starting_structure": "a calculated one from the Alexandria database"}, "ground_state": {"method": "r²SCAN+rVV10", "program": "dft", "energy_above_hull_meV_per_atom": 109, "magnetic_order": "none"}, "notes_on_the_results": {"notes": ["The bands are r²SCAN's, corrected by a fit to HSE06's own levels at 56 k-points. Near the edges the fit misses a point that is left out of it by about 6 meV, on average.", "The bands have a gap of 1.08 eV, against a gap of 0.82 eV in r²SCAN with spin–orbit coupling.", "Within 0.3 eV of their top, the valence bands have maxima at a point near k = (0.26, 0, 0.95) (6 valleys), at Γ (one valley, 0.25 eV lower) and at a point near k = (0.13, 0.13, 0) (6 valleys, 0.29 eV lower). Here k is in the reciprocal axes of the conventional cell. Valleys with a barrier of under 15 meV between them count as one. Where two bands cross, the interpolation can make the crossing look like a valley.", "The sums count the calculated bands' states within 1.2 eV of the band edges, with BoltzTraP2's limit on the Fermi function's argument (fd._FD_XMAX) set to 60. For the second set, our script finds the mean squared velocity at each energy in bins of 0.005 meV, on up to eight randomly shifted k-meshes.", "BoltzTraP2 interpolated the bands from 2,587 k-points that symmetry leaves distinct, and misses further points near the edges by about 1 meV. The crystal's lattice planes lie up to 9.6 Å apart, so each k-point near a band edge was put on a line of 16 across the zone, at right angles to those planes. As a check, the sums were repeated with lines of half as many, and with a Fourier series that is smoother from one line to the next, each time with other random shifts. That changes the given tables of Seebeck coefficients and conductivities by 1% or less, with a coefficient's size taken as at least 86 μV/K and at most 500.", "The undoped crystal's own electrons and holes change the coefficient by 10 μV/K or more up to 10¹⁸ per cm³ at 900 K, and the second set's often at heavier doping and lower temperature too. Those values hang on the gap, and on giving electrons and holes the same relaxation time.", "The undoped values hang on the gap, and the coefficient above all on the assumption that electrons and holes have the same relaxation time. At 600 K they hold only for a perfect crystal, since a real one's defects can outnumber so few carriers. At 300 K so few carriers cross the gap that they aren't given.", "The highest power factor is sought among the dopings of 10¹⁷ to 10²¹ per cm³ that give the coefficient the carriers' own sign, and leave the Fermi level within 0.5 eV of the gap. At 900 K it is still rising at one of those limits.", "The remaining notes are on the crystal's structure and ground state.", "Another structure of this formula, one built by analogy with a form of Sb₂TeSe₂, in space group R3m, lies 65 meV per atom below the crystal."]}, "run_times": {"this_property": ["r²SCAN single point, 2 runs (5 atoms): 5 s (100 k-points) and 7 s (392 k-points) on 4 vCPUs (AMD EPYC).", "r²SCAN single point with band energies, 4 runs (5 atoms, 100 k-points): from 5 s (bands at 11 k-points) to 8 s (bands at 30 k-points) on 4 vCPUs (AMD EPYC), summing to 29 s.", "r²SCAN+SOC single point with band energies, 3 runs (5 atoms, 100 k-points): from 11 s (bands at 48 k-points) to 28 s (bands at 214 k-points) on 16 vCPUs (Intel Xeon), summing to 54 s.", "r²SCAN+SOC single point with band energies, 5 runs (5 atoms, 100 k-points): from 10 s (bands at 2 k-points) to 19 s (bands at 20 k-points) on 4 vCPUs (Intel Xeon), summing to 74 s.", "Gaussian-process model of a hybrid's correction to the bands, 3 runs: 2 s each on 4 vCPUs (AMD EPYC), summing to 6 s.", "HSE06+SOC single point with band energies, 2 runs (5 atoms, 50 k-points, light settings): 1.8 min (bands at 26 k-points) and 2.2 min (bands at 20 k-points) on 16 vCPUs (Intel Xeon).", "r²SCAN+SOC single point with band energies, 10 runs (5 atoms, 100 k-points): from 40 s to 85 s (both of those: bands at 214 k-points) on 16 vCPUs (Intel Xeon), summing to 11 min.", "BoltzTraP2, band interpolation and Boltzmann transport (5 atoms, 6 bands, 2,587 irreducible k-points): 3.0 min on 16 vCPUs (AMD EPYC).", "BoltzTraP2, band interpolation and Boltzmann transport, 2 runs (5 atoms, 6 bands): 1.7 min (1,375 irreducible k-points) and 1.7 min (2,587 irreducible k-points) on 4 vCPUs (AMD EPYC).", "BoltzTraP2, band interpolation and search for valleys (5 atoms, 6 bands, 454 irreducible k-points): 26 s on 4 vCPUs (AMD EPYC).", "Together these used 5.3 vCPU-hours."]}}